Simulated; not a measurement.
{"formula": "C12H18Cd3N12O2S4", "space_group": "P-1", "property": "band gap under pressure", "method": {"name": "r²SCAN+rVV10, from cells of slightly less and more volume with the shape and atoms relaxed, at 0 K", "program": "dft", "known_error": "In our tests of r²SCAN on nine mostly stiff crystals without moments, the gap's dE/d ln V was on average 1.0 eV from the measured one and its dE/dP 7 meV per GPa, though a soft crystal's error per GPa can be many times that."}, "notes": ["The remaining notes are on the crystal's structure and ground state.", "The gap in r²SCAN+rVV10 is typically 20 to 30% too narrow, by our tests."], "values": {"gap_slope_with_pressure_meV_per_GPa": null, "gap_slope_with_log_volume_eV": null, "least_direct_gap_slope_with_log_volume_eV": null, "hydrostatic_bulk_modulus_GPa": null}, "structure": {"cell": {"a": 6.778, "b": 9.329, "c": 9.623, "alpha": 88.89, "beta": 109.6, "gamma": 94.99}, "sites": [["Cd", "1a", 0, 0, 0], ["Cd", "2i", 0.494, 0.1872, 0.987], ["C", "2i", 0.044, 0.7661, 0.5896], ["C", "2i", 0.0563, 0.1523, 0.674], ["C", "2i", 0.1141, 0.5657, 0.8706], ["C", "2i", 0.181, 0.3448, 0.1476], ["C", "2i", 0.212, 0.5819, 0.2797], ["C", "2i", 0.2582, 0.9246, 0.4698], ["O", "2i", 0.3477, 0.9936, 0.0724], ["N", "2i", 0.0227, 0.2526, 0.0699], ["N", "2i", 0.0371, 0.93, 0.2476], ["N", "2i", 0.0803, 0.8446, 0.4682], ["N", "2i", 0.0967, 0.4604, 0.1872], ["N", "2i", 0.1626, 0.6895, 0.9409], ["N", "2i", 0.2365, 0.9775, 0.3395], ["H", "2i", 0.1543, 0.812, 0.6921], ["H", "2i", 0.1162, 0.2238, 0.4133], ["H", "2i", 0.158, 0.6819, 0.2263], ["H", "2i", 0.0683, 0.6526, 0.5824], ["H", "2i", 0.2237, 0.4941, 0.8571], ["H", "2i", 0.1906, 0.5742, 0.3872], ["H", "2i", 0.3777, 0.5773, 0.2952], ["H", "2i", 0.377, 1.0008, 0.1782], ["H", "2i", 0.3968, 0.9394, 0.567], ["S", "2i", 0.2941, 0.2529, 0.7242], ["S", "2i", 0.4469, 0.3356, 0.1971]], "relaxed_in": "r²SCAN+rVV10", "starting_structure": "a measured one from the Crystallography Open Database"}, "ground_state": {"method": "r²SCAN+rVV10", "program": "dft", "energy_above_hull_meV_per_atom": 223, "band_gap_eV": 3.81, "magnetic_order": "none"}, "notes_on_the_results": {"notes": ["Under pressure the structure rearranges, with atoms moving by up to 0.28 Å, so the numbers that follow may be far off, and don't count as results. With 2% less and more volume (steps of 0.02 in ln V), and the shape and atoms relaxed, the pressure changes by +0.28 and −0.23 GPa, which is a bulk modulus of 12.8 GPa. Each 1% of volume changes a by 0.09%, b by 0.73% and c by 0.10%, and the angles too. The r²SCAN+rVV10 gap changes by −32 meV when squeezed and by +33 meV when stretched, so dE/d ln V is 1.63 eV and dE/dP is −127.5 meV per GPa. The gap stays direct, so the least direct gap has nearly the same slope.", "The remaining notes are on the crystal's structure and ground state.", "Its volume ends 5% smaller than in the measured structure from which it began. The calculation leaves out thermal and zero-point expansion."]}, "run_times": {"this_property": ["r²SCAN+rVV10 relaxation in a fixed cell, 11 runs (51 atoms, 80 k-points): from 29 s (1 step) to 2.4 min (11 steps) on 16 vCPUs (AMD EPYC), summing to 21 min.", "r²SCAN+rVV10 single point with band energies, 3 runs (51 atoms, 24 k-points, bands at 79 k-points): 30 to 31 s each on 16 vCPUs (AMD EPYC), summing to 91 s.", "Together these used 5.9 vCPU-hours."]}}